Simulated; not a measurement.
{"step": "CHNH* → CNH* + H*", "face": "W(110)", "about": "Part of a network of reactions for the thermal atomic layer deposition of W on itself. The slab was cut from the crystal at rev-vdW-DF2's lattice (a = 3.172 Å), and is 6.7 Å thick, with its lowest 50% of atoms held. In rev-vdW-DF2's tests of this slab with Cl, CO and an adatom, a finer k-mesh than the energies' moved an energy of adsorption by up to 0.04 eV (2.1%), a wider cell (where the site was the same) by 0.010 eV (0.5%), and more held layers by 0.02 eV (0.8%), where the percentages are of those energies' mean size.", "method": "Plane-wave PAW DFT in our DFT code. rev-vdW-DF2 made the structures and vibrations, from starts that learned potentials proposed, and r²SCAN+rVV10, optB88-vdW and RPBE are single points on those structures. optB88-vdW is close kin to rev-vdW-DF2, so their agreement shows little, and RPBE has no dispersion, so it binds large fragments too weakly. A star marks what is adsorbed. Each fragment is alone in its cell on a clean face, where a film that grows is crowded and rough. Energies are electronic, with no zero-point energy unless they say so. The slab is W64, with its lowest 32 atoms held, in a cell of 1.14 nm² by 22.5 Å, with a dipole correction. Its k-mesh is 3×3 for structures and 3×3 for energies, which are extrapolated from a Gaussian smearing of 0.2 eV. Each energy had a search for lower electronic states. rev-vdW-DF2's also tested for a magnet, and the other methods have spin only where it found one. Wavenumbers are with the slab held still, so by the reduced mass the stretch of a bond to one of its atoms is too low, by up to about half where that atom is much the lighter. Reactants and products are each at their lowest found, and apart, from runs that aren't among those timed here. Atoms count as bonded within 1.22 times the sum of their covalent radii plus 0.1 Å, and hollows of different stacking aren't told apart.", "search": "The learned potential PET-MAD began 18 scans and 40 guesses with the bonds half made, and refined the lowest, which it also tried at 24 other places. Another learned potential climbed from 32 copies of the lowest tops. DFT tried 3 of the lowest paths, and a lower one may exist. Moves between sites and conformers are taken to be faster than the step. One calculator jumped between all these structures, which is the likely cause of any warning on its trajectory's energy.", "known_errors": ["Against 15 barriers of small molecules on Ru, Rh, Ir and NiAl, derived from measurements (three are those of functionals that match molecular beams, one of them RPBE), the mean absolute error was 0.41 eV (46% of the mean size) in rev-vdW-DF2, 0.50 (55%) in r²SCAN+rVV10, 0.35 (39%) in optB88-vdW and 0.16 (18%) in RPBE. On average rev-vdW-DF2 put the 7 from the gas 0.56 eV (77%) too low, the 5 splittings on the surface 0.29 eV (31%) too low and the 3 recombinations 0.28 eV (22%) too high. In rev-vdW-DF2, 29 differences between them of over 0.2 eV (0.87 on average) were 58% off, and 86% had the right sign. So rev-vdW-DF2 missed our pass mark (0.2 eV and 25%, with differences under 50% off and 85% right in sign). RPBE met it. Trends between faces are barely tested. No measured case had a halogen, a precursor or a large ligand, or was on Mo or a silicide.", "A random 162 steps were searched again on PET-MAD alone, about three times as hard and from another seed. In rev-vdW-DF2 its top was over 0.1 eV lower (about 14% of a typical barrier) in 24, and that much higher in 11. Only 10 of the lower ones were converged saddles that lead to the products, and those were at most 0.5 eV lower.", "As a test of the program alone, VASP made r²SCAN+rVV10 single points on the same structures for 1099 steps of smaller fragments without spin. Its barriers differed from our DFT code's by a mean 0.004 eV (0.6% of their mean size), and by at most 0.03."], "outcome": "The top is a saddle that was converged on DFT's forces, with a negative curvature along its mode. DFT relaxations from its two sides gave the structures before and after it. Those could stop at 0.05 eV/Å, so either may be a shelf and no true minimum.", "top_above_the_reactants_eV": {"rev-vdW-DF2": 1.16, "r²SCAN+rVV10": 1.28, "optB88-vdW": 1.18, "RPBE": 1.17, "range": "0.12 eV, 10% of their mean size (0.12 eV without RPBE)"}, "reaction_energy_eV": {"rev-vdW-DF2": -0.01, "r²SCAN+rVV10": -0.11, "optB88-vdW": 0.02, "RPBE": 0.01, "range": "0.13 eV, of values near zero (0.13 eV without RPBE)", "signs": "too near zero to tell"}, "rates": {"about": "By transition-state theory, at kT/h over the highest in free energy of the top and the two sides, with no tunnelling, diffusion or count of equivalent paths. Where two fragments meet, a constant is per site, and is to be multiplied by both coverages. The adsorbate's atoms vibrate harmonically on a rigid slab, with imaginary modes and those under 50 cm⁻¹ raised to that, which understates the entropy of what is loosely bound.", "°C": [200, 300, 400], "forward": {"rev-vdW-DF2_zero_point_change_to_the_top_eV": -0.14, "rev-vdW-DF2_prefactor_over_the_top_at_300_°C_per_s": "6.4e+12", "log10_rate_constant_per_s": {"rev-vdW-DF2": [1.8, 3.8, 5.2], "r²SCAN+rVV10": [0.6, 2.8, 4.3], "optB88-vdW": [1.7, 3.7, 5.1], "RPBE": [1.7, 3.7, 5.1], "range": [1.2, 1.0, 0.9], "range_without_RPBE": [1.2, 1.0, 0.9]}}, "backward": {"rev-vdW-DF2_zero_point_change_to_the_top_eV": -0.02, "rev-vdW-DF2_prefactor_over_the_top_at_300_°C_per_s": "8.8e+12", "log10_rate_constant_per_s": {"rev-vdW-DF2": [0.6, 2.8, 4.3], "r²SCAN+rVV10": [-1.7, 0.9, 2.7], "optB88-vdW": [0.8, 3.0, 4.5], "RPBE": [0.8, 2.9, 4.5], "range": [2.5, 2.1, 1.8], "range_without_RPBE": [2.5, 2.1, 1.8]}}}, "in_rev-vdW-DF2": {"apart": {"CHNH*": "C to 3 W; N to 3 W", "CNH*": "C to 3 W; N to 3 W", "H*": "H to 3 W"}, "along_the_path": {"before": {"eV_against_the_top_on_the_structures_mesh": -1.15, "parting_C1–H2_Å": 1.1, "bonded": "C to 3 W; N to 2 W"}, "top": {"eV_against_the_top_on_the_structures_mesh": 0.0, "parting_C1–H2_Å": 1.59, "bonded": "C to 3 W; H to 1 W; N to 2 W"}, "after": {"eV_against_the_top_on_the_structures_mesh": -1.02, "parting_C1–H2_Å": 2.8, "bonded": "C to 3 W; H to 2 W; N to 2 W"}}, "at_the_top": {"bonds_to_the_slab_Å": {"C1–W(s)": [2.12, 2.18, 2.3], "H2–W(s)": [1.79], "N3–W(s)": [2.16, 2.21]}, "own_bonds_Å": {"C1–N3": 1.42, "N3–H4": 1.03}, "bader_charge_e": -1.31, "bader_charges_e": {"C1": -0.37, "H2": -0.15, "N3": -1.18, "H4": 0.39}, "work_function_eV": {"clean": 5.02, "with_it": 4.76}, "d_band_centre_of_the_bonded_atoms_when_clean_eV": 0.0, "largest_move_of_a_slab_atom_Å": 0.16, "wavenumbers_cm-1": "893i 213 307 397 449 502 670 726 1046 1143 1715 3346", "structure_Å": "C1 0.00 0.00 1.38; H2 0.37 1.50 1.76; N3 -1.38 0.09 1.69; H4 -1.73 -0.29 2.58; W(s) 1.37 -1.16 0.15; W(s) 0.56 1.48 -0.02; W(s) -1.35 -1.22 -0.02; W(s) -2.29 1.38 0.14"}}, "run_times": ["a search for a fragment's poses with the learned potential PET-MAD (68 atoms): 136 s on 16 vCPUs (Intel Xeon).", "a search for a step's saddles with the learned potential PET-MAD (68 atoms): 315 s on 16 vCPUs (AMD EPYC).", "rev-vdW-DF2 search for a saddle and its ends in our DFT code, with the learned potential PET-MAD choosing the steps (68 atoms): 1,573 s on 16 vCPUs (AMD EPYC).", "rev-vdW-DF2 relaxation of a slab in our DFT code (64 atoms): 78 s on 16 vCPUs (Intel Xeon).", "rev-vdW-DF2 single point on a slab in our DFT code, with a search for lower electronic states, 3 runs (64 to 68 atoms): 35 to 337 s each on 16 vCPUs (AMD EPYC).", "r²SCAN+rVV10 single point on a slab in our DFT code, with a search for lower electronic states, 2 runs (64 to 68 atoms): 196 to 384 s each on 16 vCPUs (Intel Xeon).", "optB88-vdW single point on a slab in our DFT code, with a search for lower electronic states, 2 runs (64 to 68 atoms): 56 to 75 s each on 16 vCPUs (AMD EPYC).", "RPBE single point on a slab in our DFT code, with a search for lower electronic states, 2 runs (64 to 68 atoms): 36 to 84 s each on 16 vCPUs (AMD EPYC, Intel Xeon).", "searches for saddles and their ends with a learned potential, and not DFT (68 atoms): 29 s on one shared H100.", "rev-vdW-DF2 force constants of an adsorbate by finite differences in our DFT code (68 atoms): 1,839 s on 16 vCPUs (Intel Xeon)."]}